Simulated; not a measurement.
{"formula": "Sr2GaAsSe5", "space_group": "Cmc2_1", "property": "spin–orbit splittings at the band edges", "method": {"name": "r²SCAN with spin–orbit coupling", "program": "dft", "known_error": "In our tests on 11 semiconductors with no atom heavier than tellurium, r²SCAN's split-off energies were typically 5% under the measured ones (in Carrier and Wei, arXiv:cond-mat/0403409), while its gaps are usually too narrow, and its spin splittings have had only one test against measurement (Sakano et al., arXiv:1205.3005)."}, "notes": ["The bands, and so the gap, were made self-consistent with spin–orbit coupling, with no atom moved.", "Coordinates of k are in the reciprocal axes of the conventional cell.", "The remaining notes are on the crystal's structure and ground state.", "The gap in r²SCAN+rVV10 is typically 20 to 30% too narrow, by our tests."], "structure": {"cell": {"a": 4.032, "b": 18.259, "c": 12.515}, "sites": [["Sr", "4a", 0, 0.1116, 0], ["Sr", "4a", 0, 0.1283, 0.378], ["Ga", "4a", 0, 0.4358, 0.2418], ["As", "4a", 0, 0.2183, 0.661], ["Se", "4a", 0, 0.0453, 0.6333], ["Se", "4a", 0, 0.2804, 0.0209], ["Se", "4a", 0, 0.3115, 0.3142], ["Se", "4a", 0, 0.3507, 0.6861], ["Se", "4a", 0, 0.4981, 0.905]], "relaxed_in": "r²SCAN+rVV10", "starting_structure": "a calculated one from the Alexandria database"}, "values": {"r²SCAN_gap_without_the_coupling_eV": 1.35, "r²SCAN_gap_with_the_coupling_eV": 1.32, "valence_top_at": "near k = (0.24, 0.99, 0)", "conduction_bottom_at": "Γ", "valence_spin_splitting_meV": 32, "conduction_spin_splitting_meV": 0, "conduction_spin_splitting_coefficient_α_eV_Å": 0.18}, "ground_state": {"method": "r²SCAN+rVV10", "program": "dft", "energy_above_hull_meV_per_atom": 16, "magnetic_order": "none"}, "notes_on_the_results": {"notes": ["Without the coupling, neither edge is a threefold level that lies clear of the other bands, so no split-off energy is given.", "Spins at the valence edge: the band's two branches lie 32 meV apart, with their spins along [0 1 0]. The edge is a valley away from the k-points at which time reversal makes them meet, so it has no linear coefficient. Of such points the band comes nearest to the edge at Γ, 364 meV lower, near which its branches part by 2αk, with α of 0.16 eV Å across [0 0 1] and next to nothing along it.", "Spins at the conduction edge: the band's two branches lie within 1 meV of each other. Near Γ they part by 2αk, with a linear coefficient α of 0.18 eV Å along [1 0 0], 0.06 along [0 1 0], and next to nothing at right angles to both. The spins keep mostly to one axis, along [0 1 0]. Their component along it makes up 91% of their squared length, with each direction of k weighted by its splitting squared. Rashba's pattern makes up 79% of the spins' squared length, with the same weights."]}, "run_times": {"this_property": ["r²SCAN single point, 2 runs (18 atoms): 27 s (20 k-points) and 49 s (80 k-points) on 4 vCPUs (AMD EPYC).", "r²SCAN single point with band energies (18 atoms, 20 k-points, bands at 48 k-points): 20 s on 16 vCPUs (AMD EPYC).", "r²SCAN single point with band energies (18 atoms, 20 k-points, bands at 18 k-points): 36 s on 4 vCPUs (AMD EPYC).", "r²SCAN+SOC single point with band energies (18 atoms, 20 k-points, with a search for the band edges over many further k-points): 2.3 min on 16 vCPUs (AMD EPYC).", "Together these used 49 vCPU-minutes."]}}